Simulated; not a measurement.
{"formula": "Li2CdGeS4", "space_group": "Pmn2_1", "property": "an insulator's quasiparticle gap, as photoemission measures it", "method": {"name": "G₀W₀, starting from the crystal as relaxed in r²SCAN", "program": "dft", "settings": {"start": "HSE06"}, "as_run": ["G₀W₀ from HSE06, by the DFT code, on the structure that r²SCAN relaxed in the DFT code, with the screening's full dependence on frequency and without spin–orbit coupling or phonons."], "by_quantity": ["band gap, least direct gap: G₀W₀ from HSE06"], "in_general": "One step of many-body perturbation theory corrects a starting functional's band edges for screened exchange and correlation. Excitons, phonons and spin–orbit coupling, which usually lower absorption edges, are left out. Started from r²SCAN it averaged 0.1 eV above 24 simple solids' measured gaps, and started from HSE06 0.3, scattering by 0.2. From r²SCAN, shallow filled d levels left gaps too narrow, by 1.4 eV in CuCl and 0.5 in ZnO, probably partly because our basis is incomplete. The DFT code calculates the quasiparticle levels. Our own scripts extrapolate them in plane waves and k-points, interpolate the corrections onto the crystal's denser bands, and for heavy atoms may estimate spin–orbit coupling from its effect in r²SCAN."}, "notes": ["G₀W₀ from HSE06, by the DFT code, on the structure that r²SCAN relaxed in the DFT code, with the screening's full dependence on frequency and without spin–orbit coupling or phonons."], "values": {"band_gap_by_G₀W₀_from_HSE06_in_eV": 4.3, "least_direct_gap_by_G₀W₀_from_HSE06_in_eV": 4.3, "excess_of_the_least_direct_gap_over_the_band_gap_by_G₀W₀_from_HSE06_in_eV": 0}, "structure": {"cell": {"a": 7.775, "b": 6.856, "c": 6.403}, "sites": [["Li", "4b", 0.2462, 0.1703, 0], ["Cd", "2a", 0, 0.3513, 0.4987], ["Ge", "2a", 0, 0.6738, 1.001], ["S", "2a", 0, 0.365, 0.8981], ["S", "2a", 0, 0.6926, 0.3473], ["S", "4b", 0.2289, 0.8319, 0.8797]], "relaxed_in": "r²SCAN", "starting_structure": "a measured one from the Crystallography Open Database"}, "notes_on_the_results": {"notes": ["Band gap by G₀W₀: 4.30 eV, direct, at Γ.", "In HSE06, G₀W₀'s two edge states lie 3.46 eV apart. With bare exact exchange in place of HSE06's exchange and correlation they would lie 9.7 eV apart, so screening takes back 5.4 eV. The quasiparticles' weights Z are 0.79 at the top and 0.82 at the bottom.", "Convergence: 16 k-points, with the screening and the empty bands cut off at 100 eV, give an unconverged 4.24 eV. Extrapolating the mesh, from 8 and 16 points, changes that by −0.01 eV. Extrapolating the basis, by runs with harder PAW files and cutoffs of up to 260 eV on a coarser mesh, from r²SCAN, and by a remainder that is fitted to higher cutoffs in small cells, changes it by +0.07 eV. The numerical error is about ±0.05 eV, mostly from the basis.", "Spin–orbit coupling changes r²SCAN's gap by under 0.02 eV."], "on_the_method": {"caveats": ["The numerical error is about ±0.05 eV, mostly from the basis."], "uncertainty_of_the_calculation": {"band gap": "0.05 eV"}}}, "run_times": {"this_calculation": ["G₀W₀@HSE06 quasiparticle energies with their ground state (16 atoms, 8 k-points, 839 bands, 100 eV screening cutoff): 1.8 min on 4 vCPUs (AMD EPYC).", "G₀W₀@HSE06 quasiparticle energies with their ground state (16 atoms, 16 k-points, 839 bands, 100 eV screening cutoff): 57 s on 16 vCPUs (AMD EPYC).", "G₀W₀@r²SCAN quasiparticle energies with their ground state, 3 runs (16 atoms, 2 k-points): from 11 s (839 bands, 100 eV screening cutoff) to 61 s (1,707 bands, 165 eV screening cutoff) on 4 vCPUs (AMD EPYC), summing to 1.7 min.", "G₀W₀@r²SCAN quasiparticle energies with their ground state (16 atoms, 2 k-points, 3,313 bands, 260 eV screening cutoff): 47 s on 16 vCPUs (AMD EPYC).", "r²SCAN single point with band energies (16 atoms, 36 k-points, bands at 2 k-points): 18 s on 4 vCPUs (Intel Xeon).", "r²SCAN+SOC single point with band energies (16 atoms, 36 k-points, with a search for the band edges over many further k-points): 13 s on 16 vCPUs (AMD EPYC).", "Together these used 46 vCPU-minutes."]}}